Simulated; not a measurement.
{"fragment": "cyclo[C(C(C)(CH2))CCHC(CH2)CHCH]", "formula": "C10H7", "face": "Ru(10-15)", "about": "Part of a network of reactions for the thermal atomic layer deposition of Ru on itself. The slab was cut from the crystal at rev-vdW-DF2's lattice (a = 2.711, c = 4.276 Å), and is 7.2 Å thick, with its lowest 50% of atoms held. It has narrow (0001) terraces, between steps of both close-packed sorts. In rev-vdW-DF2's tests of this slab with Cl, CO and an adatom, a finer k-mesh than the energies' moved an energy of adsorption by up to 0.01 eV (0.6%), a wider cell (where the site was the same) by 0.01 eV (0.6%), and more held layers by 0.13 eV (7.0%), where the percentages are of those energies' mean size.", "method": "Plane-wave PAW DFT. rev-vdW-DF2 made the structures and vibrations, from starts that learned potentials proposed, and r²SCAN+rVV10, optB88-vdW and RPBE are single points on those structures. optB88-vdW is close kin to rev-vdW-DF2, so their agreement shows little, and RPBE has no dispersion, so it binds large fragments too weakly. A star marks what is adsorbed. Each fragment is alone in its cell on a clean face, where a film that grows is crowded and rough. Energies are electronic, with no zero-point energy unless they say so. The slab is Ru100, with its lowest 50 atoms held, in a cell of 1.69 nm² by 25 Å, with a dipole correction. Its k-mesh is 2×2 shifted for structures and 2×2 shifted for energies, which are extrapolated from a Gaussian smearing of 0.2 eV. Each energy had a search for lower electronic states. rev-vdW-DF2's also tested for a magnet, and the other methods have spin only where it found one. Free molecules and solids were relaxed in rev-vdW-DF2 too, in cells and meshes of their own, and each method has one cutoff for them and the slab. Atoms count as bonded within 1.22 times the sum of their covalent radii plus 0.1 Å, and hollows of different stacking aren't told apart. Wavenumbers are with the slab held still, so by the reduced mass the stretch of a bond to one of its atoms is too low, by up to about half where that atom is much the lighter.", "search": "The learned potential PET-MAD relaxed 112 starts, which were made by docking it at random sites. It then tried 96 changes to the lowest. Another learned potential relaxed 144 more starts. DFT relaxed 4 of the proposed structures.", "known_errors": ["Against 9 binding energies of H, O and small molecules on Ru, Rh and Ir, derived from measurements, the mean absolute error was 0.33 eV (29% of the mean size) in rev-vdW-DF2, 0.49 (43%) in r²SCAN+rVV10, 0.33 (29%) in optB88-vdW and 0.29 (25%) in RPBE. In rev-vdW-DF2, all of them were too strong. RPBE's error is mostly that of NH₃ and two alkanes, which it binds too weakly or not at all. In rev-vdW-DF2, 7 differences between them of over 0.2 eV (0.61 on average) were 25% off, and 100% had the right sign. So rev-vdW-DF2 missed our pass mark (0.2 eV and 25%, with differences under 50% off and 85% right in sign). Trends between faces are barely tested. No measured case had a halogen, a precursor or a large ligand, or was on Mo or a compound.", "A random 75 early fragments were searched again, about three times as hard and from another seed. In rev-vdW-DF2 that found a state over 0.1 eV lower (3% of a mean formation energy) in 6 of them, by at most 0.8 eV. The larger ones among them had had about 50 to 65 starts on PET-MAD, where later ones have 112."], "first_starts_that_became_something_else_on_PET-MAD": {"cyclo[C(C(C)(CH2))CCHC(CH2)CCH]* + H*": 5, "cyclo[C(C(C)(CH2))CCC(CH2)CHCH]* + H*": 5, "cyclo[C(C(C)(CH2))CCHC(CH2)CHC]* + H*": 4, "cyclo[C(CCH2C)CCHC(CH2)CHCH]*": 2, "others": 6}, "formation_energy_eV": {"reaction": "10 CH4(g) → cyclo[C(C(C)(CH2))CCHC(CH2)CHCH]* + 16.5 H2(g)", "rev-vdW-DF2": 7.64, "r²SCAN+rVV10": 8.68, "optB88-vdW": 7.96, "RPBE": 11.6, "range": "3.96 eV, 44% of their mean size (1.04 eV without RPBE)", "signs": "agree"}, "in_rev-vdW-DF2": {"bonded": "C to 3 Ru; C to 1 Ru (×8); C to 2 Ru", "bonds_to_the_slab_Å": {"C1–Ru(s)": [1.98, 2.01, 2.07], "C2–Ru(s)": [2.32], "C3–Ru(s)": [2.21], "C6–Ru(s)": [2.26], "C7–Ru(s)": [2.1, 2.3], "C8–Ru(s)": [2.2], "C10–Ru(s)": [2.31], "C11–Ru(s)": [2.15], "C14–Ru(s)": [2.2], "C16–Ru(s)": [2.37]}, "own_bonds_Å": {"C1–C2": 1.45, "C2–C3": 1.46, "C2–C6": 1.47, "C6–C7": 1.5, "C7–C8": 1.46, "C8–C10": 1.48, "C10–C11": 1.46, "C10–C14": 1.43, "C6–C16": 1.44, "C14–C16": 1.44}, "bader_charge_e": -1.47, "bader_charges_e": {"C1": -0.5, "C2": -0.07, "C3": -0.19, "C6": -0.07, "C7": -0.28, "C8": -0.14, "C10": -0.07, "C11": -0.17, "C14": -0.11, "C16": -0.11}, "work_function_eV": {"clean": 4.87, "with_it": 4.43}, "d_band_centre_of_the_bonded_atoms_when_clean_eV": -1.44, "largest_move_of_a_slab_atom_Å": 0.16, "wavenumbers_cm-1": "96 165 231 251 288 296 334 342 358 396 430 442 448 511 526 552 565 575 602 609 628 698 745 756 827 841 871 917 943 972 993 1012 1073 1118 1165 1196 1243 1251 1265 1292 1387 1389 1407 1426 2565 2942 2944 3023 3048 3056 3068", "poses_and_their_eV_above_it_on_the_structures_mesh": [["C to 3 Ru; C to 1 Ru (×8); C to 2 Ru", 0.0], ["C to 3 Ru; C to 1 Ru (×7); C to 2 Ru (×2)", 0.37]], "structure_Å": "C1 0.00 0.00 -0.11; C2 0.97 -0.02 0.97; C3 1.19 1.25 1.66; H4 0.26 1.80 1.84; H5 1.86 1.25 2.53; C6 1.71 -1.28 1.15; C7 1.30 -2.58 0.51; C8 2.14 -3.74 0.77; H9 1.61 -4.70 1.04; C10 3.46 -3.65 1.42; C11 4.31 -4.83 1.60; H12 3.79 -5.79 1.57; H13 5.01 -4.76 2.45; C14 3.81 -2.38 2.00; H15 4.66 -2.32 2.68; C16 2.94 -1.25 1.90; H17 3.13 -0.41 2.58; Ru(s) 1.06 -1.01 -1.57; Ru(s) -0.28 1.46 -1.47; Ru(s) -1.68 -0.90 -0.65; Ru(s) 3.04 0.07 -0.08; Ru(s) 1.82 2.46 -0.08; Ru(s) 2.32 -3.37 -1.39; Ru(s) -0.32 -3.23 -0.66; Ru(s) 4.46 -2.23 -0.10; Ru(s) 5.61 -4.66 -0.11"}, "run_times": ["a search for a fragment's poses with the learned potential PET-MAD (117 atoms): 868 s on 16 vCPUs (AMD EPYC).", "relaxations with a learned potential, and not DFT (117 atoms): 26 s on one shared H100.", "rev-vdW-DF2 relaxation of a slab, 5 runs (100 to 117 atoms): 60 to 1,421 s each on 16 vCPUs (AMD EPYC, Intel Xeon).", "rev-vdW-DF2 single point on a slab, with a search for lower electronic states, 3 runs (100 to 117 atoms): 44 to 897 s each on 16 vCPUs (AMD EPYC).", "r²SCAN+rVV10 single point on a slab, with a search for lower electronic states, 2 runs (100 to 117 atoms): 226 to 838 s each on 16 vCPUs (AMD EPYC, Intel Xeon).", "optB88-vdW single point on a slab, with a search for lower electronic states, 2 runs (100 to 117 atoms): 54 to 65 s each on 16 vCPUs (AMD EPYC).", "RPBE single point on a slab, with a search for lower electronic states, 2 runs (100 to 117 atoms): 59 to 121 s each on 16 vCPUs (Intel Xeon).", "rev-vdW-DF2 force constants of an adsorbate by finite differences in the DFT code, 3 runs (117 atoms): 1,703 to 1,917 s each on 16 vCPUs (AMD EPYC, Intel Xeon)."]}